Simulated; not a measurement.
{"formula": "YZrP2", "space_group": "P4/mmm", "property": "Bader charges", "method": {"name": "r²SCAN, with Bader's analysis of the density", "program": "our DFT code", "known_error": "In our tests on over 100 crystals, our DFT code's and VASP's mean charges of an element differed by 0.01 e in the median, and by about 0.3 e at most, in perchlorates, where our DFT code's match a calculation with all the electrons."}, "notes": ["A Bader charge is not an oxidation state: in a salt it's usually smaller, and in an alloy it also counts how the atoms share the space.", "Our own script averages the atoms' charges, and gives any maximum of the density on a bond between two like atoms of a non-metal or metalloid to those atoms.", "Electrons between the atoms, as in an electride, count as an atom's unless the density has a maximum there."], "structure": {"cell": {"a": 3.872, "c": 5.452}, "sites": [["Y", "1a", 0, 0, 0], ["Zr", "1d", 0.5, 0.5, 0.5], ["P", "1b", 0, 0, 0.5], ["P", "1c", 0.5, 0.5, 0]], "relaxed_in": "r²SCAN", "starting_structure": "a calculated one from the Alexandria database"}, "values": {"mean_charges_e": {"Y": 1.77, "Zr": 1.81, "P": -1.79}, "mean_basin_volumes_Å3": {"Y": 14.0, "Zr": 14.6, "P": 26.6}}, "ground_state": {"method": "r²SCAN", "program": "our DFT code", "energy_above_hull_meV_per_atom": 67, "magnetic_order": "none"}, "run_times": {"this_property": ["Our DFT code, r²SCAN single point with Bader charges (4 atoms, 2,592 k-points): 13 s on 4 vCPUs (Intel Xeon)."]}}